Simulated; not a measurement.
{"formula": "Cs2HgCl4", "space_group": "Pnma", "property": "the elastic constants, and the bulk, shear and Young's moduli, in a hybrid", "method": {"name": "small strains in a hybrid, starting from the crystal as relaxed in HSEsol", "program": "dft", "run_in": "HSEsol", "as_run": ["The DFT code strained the relaxed crystal in HSEsol. Its stresses are corrected for a coarse k-mesh by runs of r²SCAN."], "in_general": "The crystal is strained slightly along each independent direction, in the hybrid that relaxed it and its own magnetic order. Each cell's atoms are relaxed on a coarse k-mesh, and r²SCAN's change of stress on a fine one corrects for that, except in a magnetic or correlated insulator, or where a strain nearly closes r²SCAN's gap. The moduli are Hill's means at 0 K. The DFT code relaxes the crystal and each strained cell's atoms, and gives the stresses. Our own scripts combine them and fit the constants."}, "notes": ["The DFT code strained the relaxed crystal in HSEsol. Its stresses are corrected for a coarse k-mesh by runs of r²SCAN."], "caution": "Some of these results are doubtful; see the notes after them.", "values": {"bulk_modulus_in_GPa": null, "shear_modulus_in_GPa": null, "Young's_modulus_in_GPa": null}, "structure": {"cell": {"a": 9.765, "b": 7.493, "c": 13.706}, "sites": [["Cs", "4c", 0.0167, 0.25, 0.1803], ["Cs", "4c", 0.3854, 0.25, 0.9317], ["Hg", "4c", 0.2881, 0.25, 0.574], ["Cl", "4c", 0.0362, 0.25, 0.9215], ["Cl", "4c", 0.1809, 0.25, 0.4069], ["Cl", "8d", 0.174, 0.512, 0.6494]], "relaxed_in": "HSEsol", "starting_structure": "a calculated one from the Materials Project"}, "notes_on_the_results": {"notes": ["Stiffness: a strain of about 1% moves atoms by up to 0.22 Å, too far for the stresses to be taken as linear in it, so there are no reliable elastic constants. The crystal is very soft along that motion, or unstable.", "A linear fit to the stresses all the same gives, in GPa, C₁₁ = 30.9, C₁₂ = 7.7, C₁₃ = 6.4, C₂₂ = 15.8, C₂₃ = 5.1, C₃₃ = 11.7, C₄₄ = −4.9, C₅₅ = 4.6, C₆₆ = 0.3 (atoms relaxed under strains of about 1%, x along a and y in the plane of a and b). By those the crystal would be mechanically unstable. These numbers may be far off, and don't count as results."]}, "run_times": {"this_calculation": ["r²SCAN relaxation in a fixed cell for the elastic constants, 7 runs (28 atoms, 24 k-points, 5 steps): 30 s to 3.4 min each on 16 vCPUs, summing to 11 min.", "HSEsol relaxation in a fixed cell for the elastic constants, 6 runs (28 atoms, 2 k-points): from 11 min (10 steps) to 33 min (12 steps) on 16 vCPUs, summing to 2.0 h.", "r²SCAN single point for the elastic constants, 6 runs (28 atoms, 2 k-points): 8 to 9 s each on 4 vCPUs (AMD EPYC), summing to 49 s.", "r²SCAN single point for the elastic constants, 6 runs (28 atoms, 24 k-points): 9 to 38 s each on 16 vCPUs, summing to 1.8 min.", "Together these used 35 vCPU-hours."]}}